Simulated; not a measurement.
{"formula": "Sr2ThHfP4", "space_group": "P2/m", "property": "band gap", "method": {"name": "HSE06, without phonons or spin–orbit coupling, but for the values that name the coupling", "program": "dft", "known_error": "In our tests on 27 semiconductors to which it gave under 1 eV, HSE06 missed the measured gap by 0.2 eV on average."}, "notes": ["The change that spin–orbit coupling makes to the gap is from HSE06 made self-consistent with it.", "In our tests on 16 gaps under 4 eV, HSE06 with the coupling was 0.2 eV narrower than measured on average, and it can be 1 eV narrower in an ionic crystal."], "caution": "Some of these results are doubtful; see the notes after them.", "structure": {"cell": {"a": 7.063, "b": 4.088, "c": 7.32, "beta": 108.67}, "sites": [["Sr", "1a", 0, 0, 0], ["Sr", "1e", 0.5, 0.5, 0], ["Th", "1f", 0, 0.5, 0.5], ["Hf", "1g", 0.5, 0, 0.5], ["P", "2m", 0.2579, 0, 0.72], ["P", "2n", 0.278, 0.5, 0.2875]], "relaxed_in": "r²SCAN+rVV10", "starting_structure": "a calculated one from the Alexandria database"}, "values": {"band_gap_eV": 0.23, "gap_type": "direct", "valence_top_at": "Γ", "conduction_bottom_at": "Γ", "least_direct_gap_eV": 0.23, "band_gap_with_spin_orbit_eV": 0.18, "least_direct_gap_with_spin_orbit_eV": 0.18}, "ground_state": {"method": "r²SCAN+rVV10", "program": "dft", "energy_above_hull_meV_per_atom": 43, "band_gap_eV": 0.0, "band_gap_with_spin_orbit_eV": 0.0, "magnetic_order": "none"}, "notes_on_the_results": {"notes": ["In so narrow a gap the coupling may have inverted the bands, which this calculation doesn't check.", "The remaining notes are on the crystal's structure and ground state.", "The ground state's bands, in r²SCAN+rVV10, touch or overlap only slightly, and that functional can close a real gap."]}, "run_times": {"this_property": ["HSE06 single point with band energies, 6 runs (8 atoms): from 11 s to 29 s (both of those: 80 k-points, bands at 5 k-points) on 16 vCPUs, summing to 2.1 min.", "HSE06+SOC single point (8 atoms, 48 k-points): 66 s on 16 vCPUs (Intel Xeon).", "HSE06+SOC single point with band energies, 2 runs (8 atoms, 48 k-points, bands at 5 k-points): 89 s to 2.8 min each on 16 vCPUs.", "Together these used 2.0 vCPU-hours."]}}